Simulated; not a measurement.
{"formula": "Ti4CuZnN2", "space_group": "P-6m2", "property": "optical response and colour of a metal", "method": {"name": "r²SCAN", "program": "dft", "known_error": "In our tests on 21 metals, its reflectance near 633 nm missed the measured one by 4 percentage points in the median, but by 19 to 28 in copper, TiN and AuAl₂, and in an earlier test by 38 in VN."}, "notes": ["The spectrum is that of independent particles, without local fields or spin–orbit coupling. The free electrons' damping isn't calculated, but taken as 0.1 eV. The transitions between bands are smeared by 0.1 eV, and their lifetimes, which would smooth peaks and dips, are left out.", "A reflectance is a flat surface's at normal incidence, and the colour is that of its mirror reflection in daylight. They and ε are means over polarisations. The film is free-standing and has that mean ε, and the sunlight is AM1.5G. The sphere is far smaller than the wavelength, and a value for a range is a mean over photon energy. The dip is the lowest clear local minimum from 390 to 750 nm, and its place is only rough.", "The lowest plasmon is taken as the first energy at which ε₁ rises through zero with an ε₂ under 2, or under 5 if that zero is sharp. The strongest peak of energy loss can lie far higher. Over 8 eV ε₁ often grazes zero, so the plasmon can be many eV wide, and another zero could have counted. Its energy hasn't been tested against measurement."], "values": {"unscreened_plasma_energy_of_free_electrons_eV": 3.24, "least_unscreened_plasma_energy_over_polarisations_eV": 1.86, "polarisation_of_plasmon_and_onset": "across c", "lowest_plasmon_eV": 15.67, "interband_onset_eV": null, "reflectance_percent": {"450 nm": 51, "550 nm": 47, "633 nm": 50, "650 nm": 50}, "permittivity_at_633_nm": {"ε1": 2.0, "ε2": 17}, "dip_in_reflectance": {"wavelength_nm": 560, "reflectance_percent": 47}, "interband_ε2": {"0.5 eV": 47, "0.75 eV": 46, "1 eV": 43, "1.25 eV": 28, "1.5 eV": 20, "2 eV": 16, "3 eV": 14, "5 eV": 8.7}, "colour_CIELAB": {"L*": 75, "a*": 0, "b*": -3, "C*": 3}, "sunlight_absorbed_by_an_opaque_piece_percent": 44, "daylight_through_a_10_nm_film_percent": 26, "width_of_hyperbolic_range_eV": 0.0, "absorption_of_a_small_sphere_in_water_um2_per_um3": {"400 to 700 nm": 15, "700 to 1350 nm": 6.0}, "mean_interband_ε2_from_800_to_2500_nm": 37}, "structure": {"cell": {"a": 2.981, "c": 13.209}, "sites": [["Ti", "2g", 0, 0, 0.3325], ["Ti", "2h", "1/3", "2/3", 0.1591], ["Cu", "1a", 0, 0, 0], ["Zn", "1d", "1/3", "2/3", 0.5], ["N", "2i", "2/3", "1/3", 0.2466]], "relaxed_in": "r²SCAN", "starting_structure": "a calculated one from the Open Quantum Materials Database"}, "ground_state": {"method": "r²SCAN", "program": "dft", "energy_above_hull_meV_per_atom": 79, "magnetic_order": "none"}, "notes_on_the_results": {"notes": ["The free electrons' plasma energy is 3.24 eV (3.7 across c and 1.9 along c). The plasmon is given for light polarised across c, where the crystal conducts best. That polarisation's ε₁ first rises through zero at 0.60 eV, but with an ε₂ of 46 that is too damped to count as a plasmon. The lowest zero that is sharp, or has little loss, is the plasmon at 15.67 eV.", "Up to 8 eV, the mean ε₂ of the transitions between bands has local peaks of 12 at 5.3 eV and 5.8 at 7.5 eV. For light polarised across c, the ε₂ of the transitions between bands is already over 1 at 0.3 eV, the lowest energy that is looked at, so no onset is given. A clear window, in which it stays under 1 just above the plasmon, is looked for only where the plasmon lies under 5 eV.", "At 633 nm, by axis, ε is 4.3 + 18i across c and −2.6 + 14i along c. Depending on the polarisation, it reflects 48% across c and 52% along c, a contrast of 4 points.", "Between 0.5 and 5 eV, a small sphere of it in water absorbs with its most prominent peak at 4.32 eV, where its cross-section for each volume is 49 μm² per μm³ and ε is 0.13 + 7.1i for the polarisation that absorbs most. The sphere's plasmon needs ε₁ near −3.5 and a small ε₂.", "From 3.12 eV to 3.97 eV, ε₁ is negative for one polarisation and positive for another, and that is the widest of several such stretches. But to count as hyperbolic it has to be larger in size than ε₂ in both, and no such range is 0.05 eV wide. Within that stretch it comes nearest at 3.76 eV, where ε is −2.0 + 6.9i across c and 2.0 + 8.4i along c."]}, "run_times": {"this_property": ["r²SCAN single point with independent-particle optics (8 atoms, 900 k-points, 99 bands, k·p interpolation between the k-points): 79 s on 4 vCPUs (AMD EPYC)."]}}